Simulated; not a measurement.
{"formula": "Sc3PdGe3", "space_group": "C2/m", "property": "optical response and colour of a metal", "method": {"name": "r²SCAN", "program": "dft", "known_error": "In our tests on 21 metals, its reflectance near 633 nm missed the measured one by 4 percentage points in the median, but by 19 to 28 in copper, TiN and AuAl₂, and in an earlier test by 38 in VN."}, "notes": ["The spectrum is that of independent particles, without local fields or spin–orbit coupling. The free electrons' damping isn't calculated, but taken as 0.1 eV. The transitions between bands are smeared by 0.1 eV, and their lifetimes, which would smooth peaks and dips, are left out.", "A reflectance is a flat surface's at normal incidence, and the colour is that of its mirror reflection in daylight. They and ε are means over polarisations. The film is free-standing and has that mean ε, and the sunlight is AM1.5G. The sphere is far smaller than the wavelength, and a value for a range is a mean over photon energy.", "The lowest plasmon is taken as the first energy at which ε₁ rises through zero with an ε₂ under 2, or under 5 if that zero is sharp. The strongest peak of energy loss can lie far higher. Over 8 eV ε₁ often grazes zero, so the plasmon can be many eV wide, and another zero could have counted. Its energy hasn't been tested against measurement."], "structure": {"cell": {"a": 10.199, "b": 4.09, "c": 13.136, "beta": 109.54}, "sites": [["Sc", "4i", 0.024, 0, 0.3768], ["Sc", "4i", 0.1001, 0, 0.9225], ["Sc", "4i", 0.2343, 0, 0.225], ["Pd", "4i", 0.2639, 0, 0.5996], ["Ge", "4i", 0.3731, 0, 0.9246], ["Ge", "4i", 0.3757, 0, 0.4471], ["Ge", "4i", 0.4791, 0, 0.7692]], "relaxed_in": "r²SCAN", "starting_structure": "a calculated one from the Alexandria database"}, "values": {"unscreened_plasma_energy_of_free_electrons_eV": 2.62, "least_unscreened_plasma_energy_over_polarisations_eV": 2.24, "polarisation_of_plasmon_and_onset": "in the direction in which the crystal conducts best", "lowest_plasmon_eV": 15.84, "interband_onset_eV": null, "reflectance_percent": {"450 nm": 45, "550 nm": 47, "633 nm": 46, "650 nm": 46}, "permittivity_at_633_nm": {"ε1": 6.3, "ε2": 17}, "interband_ε2": {"0.5 eV": 55, "0.75 eV": 41, "1 eV": 32, "1.25 eV": 15, "1.5 eV": 15, "2 eV": 17, "3 eV": 13, "5 eV": 10}, "colour_CIELAB": {"L*": 74, "a*": -1, "b*": 2, "C*": 2}, "sunlight_absorbed_by_an_opaque_piece_percent": 50, "daylight_through_a_10_nm_film_percent": 27, "width_of_hyperbolic_range_eV": 0.0, "absorption_of_a_small_sphere_in_water_um2_per_um3": {"400 to 700 nm": 14, "700 to 1350 nm": 6.8}, "mean_interband_ε2_from_800_to_2500_nm": 30}, "ground_state": {"method": "r²SCAN", "program": "dft", "energy_above_hull_meV_per_atom": 11, "magnetic_order": "none"}, "notes_on_the_results": {"notes": ["The free electrons' plasma energy is 2.62 eV (3.2 at 31° from c, 2.3 along b and 2.2 at 50° from a). The plasmon is given for light polarised in the direction in which the crystal conducts best. That polarisation's ε₁ first rises through zero at 1.28 eV, but with an ε₂ of 15 that is too damped to count as a plasmon. The lowest zero that is sharp, or has little loss, is the plasmon at 15.84 eV.", "For light polarised in the direction in which the crystal conducts best, the ε₂ of the transitions between bands is already over 1 at 0.3 eV, the lowest energy that is looked at, so no onset is given. A clear window, in which it stays under 1 just above the plasmon, is looked for only where the plasmon lies under 5 eV.", "At 633 nm, depending on the polarisation, the reflectance runs from 43 to 49%, a contrast of 6 points.", "The absorption of a small sphere of it in water has no strong, clear peak between 0.5 and 5 eV, but rises to 49 μm² per μm³ by 5 eV. The sphere's plasmon needs ε₁ near −3.5 and a small ε₂.", "From 0.3 eV, the lowest energy that is looked at, to 0.95 eV, ε₁ is negative for one polarisation and positive for another, and that is the widest of several such stretches. But to count as hyperbolic it has to be larger in size than ε₂ in both, and no such range is 0.05 eV wide. Within that stretch it comes nearest at 0.65 eV, where ε is −25 + 59i at 27° from c and 20 + 49i at 47° from a."]}, "run_times": {"this_property": ["r²SCAN single point with independent-particle optics (14 atoms, 288 k-points, 144-point k-mesh for the optics, 210 bands, k·p interpolation between the k-points): 72 s on 16 vCPUs (AMD EPYC)."]}}